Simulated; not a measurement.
{"property": "hyperfine couplings of a paramagnetic defect, as ESR and ENDOR would see them", "host": "SiGe, ordered as zinc blende (the real alloy is random)", "formula": "SiGe", "defect": "Ga on a site of Si next to an interstitial H", "symbol": "Ga_Si–H_i", "charge": -1, "spin_S": "1/2", "method": "Every coupling is calculated by DFT, and not measured, in the plane-wave PAW program VASP 6.6.1 (a patched build), with the tensors as in Szász, Hornos, Marsman and Gali (Phys. Rev. B 88, 075202). Each is under its method's name: the screened hybrid HSE06; DD-PBE0, an unscreened hybrid with a share of 1/ε∞ = 0.081 of exact exchange (with ε∞ from HSE06 in our DFT code); the meta-GGA r²SCAN; or the GGA PBEsol. With less exact exchange a trapped carrier tends to spread further. The cell has 216 sites, on r²SCAN's lattice from our DFT code, with the Γ point alone, a cutoff of 400 eV and the PAW files Ga_GW, Ge_GW, H and Si_GW. The starting structure and the spin came from an earlier search over sites, shapes and spins, in r²SCAN and HSE06 in our DFT code. HSE06 relaxed it at that spin, aiming at forces under 0.05 eV/Å. Each method was then made self-consistent at that one structure and spin, from HSE06's orbitals. To show the one k-point's error, which is probably smaller in the hybrids, PBEsol was also run on a 2×2×2 Monkhorst–Pack mesh. It leaves out the frozen core's polarisation at Ga, Ge and Si. No quadrupole coupling is given for Ga and Ge, as the field gradient there depends too much on the PAW file or on spin–orbit coupling. The calculation is scalar-relativistic, with no spin–orbit coupling, and so has no g shift and no orbital term. It has no vibrations either. Nuclear spins, moments and abundances are from EasySpin's table, after Stone (IAEA INDC(NDS)-0658 and 0650).", "lab_check": "For nuclei other than transition-metal guests' own, the method passed its check against 73 measured couplings of 45 centres: HSE06's median error in a coupling's size was 7%, with 65 within 30%. DD-PBE0's was 7%, r²SCAN's 10% and PBEsol's 19%. HSE06's median error in 16 measured quadrupole couplings' sizes was 8%, and 58 of 71 centres had the point group of their source's model. Signs weren't checked, and many of the measured values were read from abstracts or from others' tables. Another 8 measured centres have no finished calculation.", "known_error": "In tests in HSE06 on a few centres, the largest coupling of the atom with the most spin changed by up to 7% in a cell twice as large (5 centres, in SiC, AlN, Si₃N₄ and HfO₂), by up to 3% with a higher cutoff and finer grids (9 centres), and by under 1% when relaxed further (10). In the first two of those tests, weaker couplings changed by up to 11% and 6%. All of those were at the Γ point. For five more centres in smaller cells of InGaZnO₄, In₂O₃ and ZnO, three of them at a mean-value point, the higher cutoff and finer grids changed none by over 4%. In narrower gaps the spin reaches further, and the errors are larger: for Se⁺ in Si, in PBEsol, 512 sites on a mesh changed the nearest Si's coupling by about 20%, and a weaker one by over a factor of two. Each PAW file was tested on a few small radicals or free ions, against all-electron X2C in PySCF in the same functional, with the coupling's operator by our own code. Each isotope below has VASP's error in a for the worst test with s-like spin, and for the worst with pure p or d spin, whose a comes from polarisation alone, where there was such a test. Those errors are percentages of the all-electron HSE06 value, and a positive one lies on the side away from zero. With p or d spin, much of r²SCAN's and PBEsol's difference from HSE06 in a is this error in the core's treatment, so b and the atoms' spins compare the functionals more fairly. The field gradients weren't tested in that way. Quadrupole couplings of B, Zn, Ga, Ge and In may be somewhat off. Searching 61 defects again, with three times the random moves, found a lower state at 7 of their 183 stable charges (4%).", "definitions": "Couplings are for H = S·A·I, with the state's whole spin S, and include the sign of the isotope's magnetic moment. The isotropic part a is the contact term. The axial part b is half of the dipolar principal value of largest size, so an axial tensor has a + 2b along its axis and a − b across it. At g = 2, 28.0 MHz splits a line by 1 mT. Vzz is the electric field gradient's principal value of largest size, and η is |Vxx − Vyy|/|Vzz|. In the methods other than HSE06, b and Vzz are from the principal values whose axes lie nearest to HSE06's. An atom's spin is the net spin, in electrons, of all the space that is nearer to it than to any other atom, so a vacancy's is shared among its neighbours. The parts by angular momentum are those within its PAW sphere, which misses much of a diffuse orbital and can take in some of a neighbour's. Places are in Å from the defect's middle. They and the axes are in the Cartesian frame of the primitive cell below. A small v is a vacancy.", "notes": ["In the search this charge was never the lowest, at any Fermi level in the gap, so it would be seen only out of equilibrium, as after light or irradiation.", "In HSE06 22% of the net spin lies on the half of the cell's atoms that are furthest from the defect and from its main spins, so its couplings probably depend on the cell's size."], "structure_in_HSE06": {"in_words": "One H lies between the sites, with 1 Si at 1.58 Å and 1 Ge at 1.72 Å. One Ga lies on a 4-fold site of Si, with 4 Ge at 2.40 to 2.41 Å. Those two atoms are 3.22 Å apart. Of the host's other atoms, these have drawn apart: Ge–Si from 2.40 to 3.29 Å.", "atoms_as_element_x_y_z_spin": ["H 1.10 -1.11 0.39 0.05", "Ga -1.10 1.11 -0.39 0.01", "Si 1.98 -1.97 -0.59 0.14", "Ge 0.08 -0.08 1.32 0.13", "Ge -2.44 -0.38 -1.75 0.00", "Ge 0.38 2.44 -1.75 0.00", "Ge -2.47 2.47 1.06 0.01", "Ge 3.19 -3.19 1.04 0.01", "Ge 0.33 -3.17 -1.81 0.01", "Ge 3.18 -0.33 -1.80 0.01", "Si -1.09 -1.75 2.51 0.01", "Si 1.75 1.09 2.51 0.01"]}, "spin_on_all_atoms_by_element": {"HSE06": {"Ga": 0.01, "Ge": 0.38, "H": 0.05, "Si": 0.56}, "DD-PBE0": {"Ga": 0.01, "Ge": 0.36, "H": 0.05, "Si": 0.58}, "r²SCAN": {"Ga": 0.0, "Ge": 0.35, "H": 0.05, "Si": 0.6}, "PBEsol": {"Ga": 0.01, "Ge": 0.36, "H": 0.04, "Si": 0.6}, "PBEsol on the mesh": {"Ga": 0.01, "Ge": 0.39, "H": 0.04, "Si": 0.56}}, "isotopes": {"¹H": {"I": "1/2", "γ/2π_MHz/T": 42.577, "natural_abundance_percent": 99.9885, "tests_on_radicals": {"with s-like spin": {"all_electron_a_in_HSE06_MHz": 1440, "VASP's_error_percent": {"HSE06": 0, "r²SCAN": 1, "PBEsol": 0}}}}, "⁶⁹Ga": {"I": "3/2", "γ/2π_MHz/T": 10.248, "Q_barn": 0.171, "natural_abundance_percent": 60.108, "tests_on_radicals": {"with s-like spin": {"all_electron_a_in_HSE06_MHz": 1783, "VASP's_error_percent": {"HSE06": 1, "r²SCAN": -4, "PBEsol": 1}}, "with pure p spin": {"all_electron_a_in_HSE06_MHz": -310, "VASP's_error_percent": {"HSE06": 6, "r²SCAN": 39, "PBEsol": 2}}, "VASP's_error_in_b_in_HSE06_percent": 3}}, "²⁹Si": {"I": "1/2", "γ/2π_MHz/T": -8.465, "natural_abundance_percent": 4.6832, "tests_on_radicals": {"with s-like spin": {"all_electron_a_in_HSE06_MHz": -416, "VASP's_error_percent": {"HSE06": 1, "r²SCAN": -5, "PBEsol": 2}}, "with pure p spin": {"all_electron_a_in_HSE06_MHz": -145, "VASP's_error_percent": {"HSE06": 3, "r²SCAN": -15, "PBEsol": 8}}, "VASP's_error_in_b_in_HSE06_percent": -1}}, "⁷³Ge": {"I": "9/2", "γ/2π_MHz/T": -1.49, "Q_barn": -0.19, "natural_abundance_percent": 7.73, "tests_on_radicals": {"with s-like spin": {"all_electron_a_in_HSE06_MHz": -209, "VASP's_error_percent": {"HSE06": 1, "r²SCAN": -2, "PBEsol": 1}}, "with pure p spin": {"all_electron_a_in_HSE06_MHz": -60.2, "VASP's_error_percent": {"HSE06": -3, "r²SCAN": -14, "PBEsol": 0}}, "VASP's_error_in_b_in_HSE06_percent": 1}}}, "about_the_shells": "No symmetry was imposed on the runs. The approximate point group has those of the crystal's operations that keep the nearby atoms within 0.07 Å (0.2 Å in a flexible network, if its bonds match), and the main spins and their couplings within 15%, in HSE06 or on a mesh if one was run. Spins and tensors are averaged over it, since the supercell and its k-point often have less symmetry than the defect. Where they split like nuclei by more than that, the group found is too low. A shell is the nuclei of one element that lie about as far from the defect's middle and whose principal values match within about 5% of the largest, by symmetry or by chance. Its values are their mean, and its place, neighbours and axis are those of one of them. Only the defect's own atoms, those with the most spin and the most strongly coupled are given, and none that lies nearly as close to the defect's image in the next cell. The values are for one frozen structure, whose spin can be gathered on fewer atoms than ESR finds. A real centre that hops or tunnels between like distortions shows their average, and one on another of the host's sites may differ.", "approximate_point_group": "Cs", "shells": [{"nucleus": "¹H", "count": 1, "role": "the defect's own", "place_Å": "1.10 -1.11 0.39", "from_the_nearest_atom_with_the_most_spin_Å": 1.58, "neighbours": "1 Si at 1.58 Å and 1 Ge at 1.72 Å", "spin_on_each_atom": {"HSE06": 0.054, "DD-PBE0": 0.047, "r²SCAN": 0.052, "PBEsol": 0.038, "PBEsol on the mesh": 0.041}, "spin_in_its_sphere_in_HSE06": {"s": -0.009, "p": 0.005}, "isotropic_a_MHz": {"HSE06": -35.1, "DD-PBE0": -23.2, "r²SCAN": -38.8, "PBEsol": -11.8, "PBEsol on the mesh": -12.3}, "axial_b_MHz": {"HSE06": 8.41, "DD-PBE0": 6.91, "r²SCAN": 8.34, "PBEsol": 5.3, "PBEsol on the mesh": 5.55}, "principal_values_in_HSE06_MHz": [-43.6, -43.5, -18.3], "axis_of_b_in_HSE06": "-0.56 0.56 0.61"}, {"nucleus": "⁶⁹Ga", "count": 1, "role": "the defect's own", "place_Å": "-1.10 1.11 -0.39", "from_the_nearest_atom_with_the_most_spin_Å": 4.36, "neighbours": "4 Ge at 2.40 to 2.41 Å", "spin_on_each_atom": {"HSE06": 0.005, "DD-PBE0": 0.006, "r²SCAN": 0.004, "PBEsol": 0.007, "PBEsol on the mesh": 0.006}, "spin_in_its_sphere_in_HSE06": {"p": -0.002, "d": 0.003}, "isotropic_a_MHz": {"HSE06": -5.63, "DD-PBE0": -2.69, "r²SCAN": -3.34, "PBEsol": -0.18, "PBEsol on the mesh": -2.11}, "axial_b_MHz": {"HSE06": -0.54, "DD-PBE0": -0.57, "r²SCAN": -0.7, "PBEsol": -0.63, "PBEsol on the mesh": -0.54}, "principal_values_in_HSE06_MHz": [-6.71, -5.61, -4.57]}, {"nucleus": "²⁹Si", "count": 1, "role": "the one with the most spin in HSE06", "place_Å": "1.98 -1.97 -0.59", "neighbours": "1 H at 1.58 Å and 3 Ge at 2.37 Å", "spin_on_each_atom": {"HSE06": 0.135, "DD-PBE0": 0.119, "r²SCAN": 0.136, "PBEsol": 0.098, "PBEsol on the mesh": 0.095}, "spin_in_its_sphere_in_HSE06": {"s": 0.009, "p": 0.055}, "isotropic_a_MHz": {"HSE06": -77.1, "DD-PBE0": -55.0, "r²SCAN": -82.1, "PBEsol": -40.7, "PBEsol on the mesh": -49.2}, "axial_b_MHz": {"HSE06": -17.1, "DD-PBE0": -15.1, "r²SCAN": -17.7, "PBEsol": -12.2, "PBEsol on the mesh": -12.4}, "principal_values_in_HSE06_MHz": [-111, -60.0, -60.0], "axis_of_b_in_HSE06": "-0.57 0.57 0.58"}, {"nucleus": "⁷³Ge", "count": 1, "place_Å": "0.08 -0.08 1.32", "from_the_nearest_atom_with_the_most_spin_Å": 3.29, "neighbours": "1 H at 1.72 Å, 2 Si at 2.36 Å and 1 Ga at 2.40 Å", "spin_on_each_atom": {"HSE06": 0.134, "DD-PBE0": 0.11, "r²SCAN": 0.128, "PBEsol": 0.084, "PBEsol on the mesh": 0.089}, "spin_in_its_sphere_in_HSE06": {"s": 0.01, "p": 0.086}, "isotropic_a_MHz": {"HSE06": -28.7, "DD-PBE0": -21.8, "r²SCAN": -24.7, "PBEsol": -18.4, "PBEsol on the mesh": -18.4}, "axial_b_MHz": {"HSE06": -8.88, "DD-PBE0": -7.48, "r²SCAN": -8.88, "PBEsol": -5.78, "PBEsol on the mesh": -6.16}, "principal_values_in_HSE06_MHz": [-46.4, -19.8, -19.7], "axis_of_b_in_HSE06": "0.60 -0.60 -0.53"}, {"nucleus": "²⁹Si", "count": 2, "place_Å": "-3.84 -1.73 5.23", "from_the_nearest_atom_with_the_most_spin_Å": 8.23, "neighbours": "4 Ge at 2.39 to 2.40 Å", "spin_on_each_atom": {"HSE06": 0.016, "DD-PBE0": 0.015, "r²SCAN": 0.017, "PBEsol": 0.012, "PBEsol on the mesh": 0.012}, "spin_in_its_sphere_in_HSE06": {"s": 0.003, "p": 0.004}, "isotropic_a_MHz": {"HSE06": -28.1, "DD-PBE0": -23.9, "r²SCAN": -26.6, "PBEsol": -19.0, "PBEsol on the mesh": -24.1}, "axial_b_MHz": {"HSE06": -1.17, "DD-PBE0": -1.05, "r²SCAN": -1.25, "PBEsol": -0.83, "PBEsol on the mesh": -0.66}, "principal_values_in_HSE06_MHz": [-30.4, -27.2, -26.6], "axis_of_b_in_HSE06": "0.38 0.83 -0.40"}, {"nucleus": "²⁹Si", "count": 1, "place_Å": "-3.84 3.84 -0.33", "from_the_nearest_atom_with_the_most_spin_Å": 8.23, "neighbours": "4 Ge at 2.38 to 2.40 Å", "spin_on_each_atom": {"HSE06": 0.012, "DD-PBE0": 0.011, "r²SCAN": 0.012, "PBEsol": 0.009, "PBEsol on the mesh": 0.009}, "spin_in_its_sphere_in_HSE06": {"s": 0.002, "p": 0.003}, "isotropic_a_MHz": {"HSE06": -20.4, "DD-PBE0": -17.4, "r²SCAN": -19.2, "PBEsol": -13.6, "PBEsol on the mesh": -17.4}, "axial_b_MHz": {"HSE06": -0.85, "DD-PBE0": -0.78, "r²SCAN": -0.93, "PBEsol": -0.62, "PBEsol on the mesh": -0.49}, "principal_values_in_HSE06_MHz": [-22.1, -19.8, -19.3], "axis_of_b_in_HSE06": "0.37 -0.37 0.85"}, {"nucleus": "⁷³Ge", "count": 1, "place_Å": "5.92 -5.92 1.04", "from_the_nearest_atom_with_the_most_spin_Å": 5.81, "neighbours": "4 Si at 2.39 to 2.40 Å", "spin_on_each_atom": {"HSE06": 0.01, "DD-PBE0": 0.009, "r²SCAN": 0.009, "PBEsol": 0.009, "PBEsol on the mesh": 0.008}, "spin_in_its_sphere_in_HSE06": {"s": 0.005, "p": 0.002}, "isotropic_a_MHz": {"PBEsol": -19.6, "PBEsol on the mesh": -14.8}, "axial_b_MHz": {"HSE06": -0.21, "DD-PBE0": -0.18, "r²SCAN": -0.21, "PBEsol": -0.14, "PBEsol on the mesh": -0.16}, "principal_values_in_HSE06_MHz": [-18.7, -18.1, -18.0], "axis_of_b_in_HSE06": "0.46 -0.46 0.76"}, {"nucleus": "⁷³Ge", "count": 2, "place_Å": "5.92 -0.35 -4.53", "from_the_nearest_atom_with_the_most_spin_Å": 5.8, "neighbours": "4 Si at 2.39 to 2.40 Å", "spin_on_each_atom": {"HSE06": 0.011, "DD-PBE0": 0.01, "r²SCAN": 0.01, "PBEsol": 0.009, "PBEsol on the mesh": 0.008}, "spin_in_its_sphere_in_HSE06": {"s": 0.005, "p": 0.002}, "isotropic_a_MHz": {"HSE06": -17.7, "DD-PBE0": -18.0, "r²SCAN": -16.8, "PBEsol on the mesh": -14.7}, "axial_b_MHz": {"HSE06": -0.25, "DD-PBE0": -0.22, "r²SCAN": -0.26, "PBEsol": -0.17, "PBEsol on the mesh": -0.18}, "principal_values_in_HSE06_MHz": [-18.2, -17.5, -17.3], "axis_of_b_in_HSE06": "0.45 0.80 -0.39"}], "agreement_between_methods": {"about": "Each is against HSE06. The overlap is 1 − Σ|s − s′|/Σ(|s| + |s′|) over all atoms, and is 1 where their spins are the same. The counts and the mean are over the shells above that have a principal value of 5 MHz or more in HSE06, and the mean is of the changes' sizes, in the principal value whose axis lies nearest to that of HSE06's largest.", "DD-PBE0": {"overlap_of_the_atoms'_spins": 0.94, "shells_with_the_same_sign_of_a": "8 of 8", "same_strongest_shell": true, "mean_change_in_the_largest_principal_value_percent": 19}, "r²SCAN": {"overlap_of_the_atoms'_spins": 0.96, "shells_with_the_same_sign_of_a": "8 of 8", "same_strongest_shell": true, "mean_change_in_the_largest_principal_value_percent": 9}, "PBEsol": {"overlap_of_the_atoms'_spins": 0.87, "shells_with_the_same_sign_of_a": "8 of 8", "same_strongest_shell": true, "mean_change_in_the_largest_principal_value_percent": 36}}, "host_crystal": {"space_group": "F-43m", "primitive_cell_Å": ["2.7734 -2.7734 0.0000", "-2.7734 0.0000 -2.7734", "2.7734 2.7734 0.0000"], "supercell_matrix": [[3, 6, 3], [3, 0, 3], [3, 0, -3]], "nearest_image_Å": 16.6}, "run_times": ["a rough start in PBEsol or PBEsol+U, an HSE06 relaxation, and the couplings in HSE06 and then in the three other methods, and in PBEsol on a mesh, in VASP (217 atoms): 6,801 s on 32 vCPUs (Intel Xeon)."]}